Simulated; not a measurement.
{"fragment": "NiCl", "formula": "NiCl", "covered_by": "CH3*, 6 in the cell, or 5.2 a nm²", "face": "NiSi₂(111)", "about": "Part of a network of reactions for the thermal atomic layer deposition of NiSi2 on itself. The slab was cut from the crystal at rev-vdW-DF2's lattice (a = 5.437 Å), and is 10.9 Å thick, with its lowest 50% of atoms held and Si outermost. In rev-vdW-DF2 it had the lowest surface energy of 18 endings of 9 low-index faces that aren't polar, each in its smallest cell, at chemical potentials midway between those of the film's equilibria with its two neighbouring solids. In rev-vdW-DF2's tests of this slab with Cl, CO and an adatom, a finer k-mesh than the energies' moved an energy of adsorption by up to 0.02 eV (2.5%), a wider cell (where the site was the same) by 0.009 eV (1.1%), and more held layers by 0.01 eV (1.2%), where the percentages are of those energies' mean size.", "method": "Plane-wave PAW DFT in our DFT code. rev-vdW-DF2 made the structures and vibrations, from starts that learned potentials proposed, and r²SCAN+rVV10, optB88-vdW and RPBE are single points on those structures. optB88-vdW is close kin to rev-vdW-DF2, so their agreement shows little. RPBE has no dispersion, so it binds large fragments too weakly, to the slab and to each other. A star marks what is adsorbed. Energies are electronic, with no zero-point energy unless they say so. PET-MAD ran with D3 dispersion. The slab is Ni36Si72, with its lowest 54 atoms held, in a cell of 1.15 nm² by 27.5 Å, with a dipole correction. Its k-mesh is 2×2 shifted for structures and 3×3 shifted for energies, which are extrapolated from a Gaussian smearing of 0.2 eV. Each energy had a search for lower electronic states. rev-vdW-DF2's also tested for a magnet, and the other methods have spin only where it found one. In a bond or a structure the slab's atoms are marked (s) and the layer's (l), and z is from the slab's highest atom under the layer alone. Atoms count as bonded within 1.22 times the sum of their covalent radii plus 0.1 Å, and hollows of different stacking aren't told apart. The layer's copies are spectators, and whatever the equation names is added to them. Every structure has that same count, which stay whole on the slab but are arranged anew, and its energy is taken against the layer alone, as its own search arranged it, which needn't be the lowest way. What is added can squeeze the spectators into the rest of a small cell, which can cost more than on a wide face at this coverage. Only a metal atom that is added, bare or in a complex, may bond to spectators, and not if one of its ligands is their like. Any other bond to one counts as another species, and so as another step. Whether such a layer would form, or last at a process's temperature, isn't tested here.", "the_layer_alone_in_rev-vdW-DF2": {"copies_by_their_bonds": {"C to 1 Si": 6}}, "known_errors": ["Against 9 binding energies of H, O and small molecules on Ru, Rh and Ir, derived from measurements, the mean absolute error was 0.33 eV (29% of the mean size) in rev-vdW-DF2, 0.49 (43%) in r²SCAN+rVV10, 0.33 (29%) in optB88-vdW and 0.29 (25%) in RPBE. In rev-vdW-DF2, all of them were too strong. RPBE's error is mostly that of NH₃ and two alkanes, which it binds too weakly or not at all. In rev-vdW-DF2, 7 differences between them of over 0.2 eV (0.61 on average) were 25% off, and 100% had the right sign. So rev-vdW-DF2 missed our pass mark (0.2 eV and 25%, with differences under 50% off and 85% right in sign). Trends between faces are barely tested. No measured case had a halogen, a precursor or a large ligand, or was on Mo or a compound.", "In all 26 whole reactions that were checked against tabulated enthalpies (of metal halides, carbonyls and RuO₄), all four methods put the way from the gaseous precursor to the film too far uphill, by a mean 1.6 to 1.9 eV a molecule (47% to 57% of the mean size). Their spread doesn't show this error, and how it's shared among the steps is unknown.", "That check is of clean faces. Among spectators only two values were checked, water's binding among O on Ru and CO's barrier to burning among O on Rh (with 0.44 of a layer, against the measured 0.5), and the mean absolute error was 0.18 eV (20% of the mean size) in rev-vdW-DF2, 0.33 (37%) in r²SCAN+rVV10, 0.18 (21%) in optB88-vdW and 0.27 (30%) in RPBE. These are too few for a pass.", "A lower arrangement may exist. A fragment that is no step's reactant has seldom had such a start.", "Of 161 random states and tops on covered faces, a search twice as long from another seed found one lower by over 0.1 eV for 29 (18%), by 1.12 eV at most, and only a higher one for 25. It found one for 1 of the 2 that had none.", "In 14 random cases with no spin in the narrower cells, VASP's r²SCAN+rVV10 gave the saddles' heights over their two ends within 0.008 eV of this program's on average (1.0% of their mean size), and 0.04 eV at worst."], "search": "The learned potential PET-MAD relaxed 65 starts, and then 32 changes to the lowest. Some were set aside, as it broke up (18 starts). Another learned potential relaxed the lowest again. DFT relaxed 3 of the proposed structures.", "run_times": ["a search for a fragment's layers with the learned potential PET-MAD (180 atoms): 7,710 s on 16 vCPUs (AMD EPYC).", "anneals by molecular dynamics, and relaxations with a learned potential, and not DFT (132 atoms): 97 s on one shared H100.", "relaxations with a learned potential, and not DFT, 2 runs (132 to 134 atoms): 1 s each on one shared H100.", "rev-vdW-DF2 relaxation of a slab in our DFT code, 6 runs (132 to 134 atoms): 87 to 455 s each on 16 vCPUs (AMD EPYC, Intel Xeon).", "rev-vdW-DF2 single point on a slab in our DFT code, with a search for lower electronic states, 2 runs (132 atoms): 97 to 458 s each on 16 vCPUs (AMD EPYC, Intel Xeon).", "a search for a fragment's poses with the learned potential PET-MAD (110 atoms): 280 s on 16 vCPUs (AMD EPYC).", "a search for a fragment's poses among spectators with the learned potential PET-MAD (134 atoms): 533 s on 16 vCPUs (AMD EPYC).", "r²SCAN+rVV10 single point on a slab in our DFT code, with a search for lower electronic states (132 atoms): 200 s on 16 vCPUs (AMD EPYC).", "optB88-vdW single point on a slab in our DFT code, with a search for lower electronic states (132 atoms): 85 s on 16 vCPUs (AMD EPYC).", "RPBE single point on a slab in our DFT code, with a search for lower electronic states (132 atoms): 65 s on 16 vCPUs (AMD EPYC)."]}